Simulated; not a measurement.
{"formula": "YMn4Ga8", "space_group": "I4/mmm", "property": "altermagnetism and spin splitting", "method": {"name": "r²SCAN", "program": "dft", "known_error": "Its classing of a given order agreed with a second analysis for all 137 antiferromagnets in our tests, so it is as sure as the calculated order and structure."}, "notes": ["In the calculated order, spins are opposed in half of the Mn–Mn pairs at 2.66 Å. The real crystal's pattern can be another.", "The remaining notes are on the crystal's structure and ground state.", "A non-collinear magnetic order, of which none was calculated, may be lower.", "r²SCAN can give a metal moments that are too large, or that the real one lacks, and can choose the wrong order."], "caution": "The crystal's structure or ground state is in some doubt; see the notes after the results.", "structure": {"cell": {"a": 8.827, "c": 5.311}, "sites": [["Y", "2a", 0, 0, 0], ["Mn", "8f", 0.25, 0.25, 0.25], ["Ga", "8i", 0.3397, 0, 0], ["Ga", "8j", 0.2704, 0.5, 0]], "relaxed_in": "r²SCAN", "starting_structure": "a calculated one from the Alexandria database"}, "values": {"is_altermagnet": false, "largest_spin_moment_within_a_sphere_μB": 3.27, "best_other_order_less_best_altermagnet_meV_per_magnetic_atom": -37}, "ground_state": {"method": "r²SCAN", "program": "dft", "energy_above_hull_meV_per_atom": 48, "magnetic_order": "antiferromagnetic"}, "notes_on_the_results": {"notes": ["It isn't an altermagnet, since a translation takes one spin's atoms to the other's, which makes the two spins' bands the same at every k-point. Of the orders that were searched, the best altermagnet lies 37 meV per Mn higher.", "The remaining notes are on the crystal's structure and ground state.", "In its magnetic order, a distortion shifts atoms by up to 0.05 Å, which is averaged out in the structure that is given."]}}